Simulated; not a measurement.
{"material": "Hf0.5Zr0.5O2 with Be on 3.12% of the cation sites and compensating vacancies on 1.56% of the O sites, as a (111) film at +2% biaxial strain", "wanted": "its permittivity, stiffness and piezoelectric constants", "series": ["Hf0.5Zr0.5O2 with 1 X on cation sites and 1 anion vacancy, in a cell of 32 formula units, as a (111) film at +2% strain: the element X changes", "Hf0.5Zr0.5O2 with 1 Be on cation sites and 1 anion vacancy, in a cell of 32 formula units, as a (111) film: the strain changes", "Fluorite oxides with 1 Be on cation sites and 1 anion vacancy, in a cell of 32 formula units, as a (111) film at +2% strain: the host changes"], "method": "Plane-wave PAW DFT in our DFT code, at 0 K, in a neutral periodic cell of 32 formula units, Zr16Hf15BeO63, with a smooth cutoff centred at 570 eV (510 in HSE06). Structures were searched with the learned potential PET-MAD, and relaxed on the forces of r²SCAN+rVV10. The cations are in one fixed quasi-random arrangement. Vacancies and guest anions are on the lowest sites that a search of each stress-free phase found. The search for the tetragonal phase leans against forms in which Hf and Zr lose their eighth bond, so such a form can lie lower. The film is a bulk cell with no surfaces, whose plane is held at this strain from the same composition's stress-free polar phase (positive is tensile). It can stretch and shear out of that plane. The other phases are clamped to that plane, each in the lowest of the orientations that fit it best. One that wasn't found may last in an orientation that fits less well. Values in r²SCAN, PBEsol and LDA are each relaxed again in that functional, on its own lattice. Gaps are between the last filled and the first empty level on four k-points that include Γ, after a search for lower electronic states, and HSE06's are on the r²SCAN+rVV10 structures. Optical permittivities and Born charges are by perturbation theory, on k-points that our DFT code refines. The ions' harmonic response, the stiffness and the Berry phases are by finite differences on the k-point (¼, ¼, ¼).", "definitions": "Permittivities are relative and at fixed strain, stiffnesses are at fixed field, and piezoelectric constants are the proper ones. All are those of one domain, with no part from moving walls, hopping defects or a change of phase. Axes 1, 2 and 3 are x, y and z, which lie along or near each cell's a, b and c. In the polar phase a is the long axis, and c points along the polarisation as counted from the fluorite structure. The tetragonal phase has a cell like the fluorite's, and its fourfold axis is that of its largest shift, which is usually a. d33f is along the normal of the film, with the plane across it clamped. A mean is a third of the trace. Stiffnesses are the slopes of the stress in the strained state, and C13 is that of σ3. The effective polar frequency is that at which one vibration with all the Born charges' strength would give the ions' part of the permittivity. The shifts are means along axis 3, for a field or a strain along it, and linearity is tested only there. Coordinations are Hoppe's effective ones.", "known_errors": ["Mean errors of r²SCAN+rVV10 against measurements at room temperature, with marks that were set beforehand: monoclinic and polar fluorites' static permittivity, 17% on 4 values (mark 25%); bulk yttria-stabilised zirconia's static permittivity, 21% on 4 values (mark 20%) and 44% on 1 change with doping, which misses; doped tetragonal and cubic films' static permittivity, 41% on 6 values (mark 25%), which misses; yttria-stabilised zirconia's optical permittivity, 9% on 1 value (mark 10%).", "For HfO2 and its alloys alone, the sizes were off by these amounts: static permittivity −31 to +145% (8 values).", "For ZrO2 and its alloys alone, the sizes were off by these amounts: static permittivity −11 to +27% (6 values); optical permittivity +9% (1 value).", "Laboratories differ by up to about half on these permittivities. Stiffnesses, piezoelectric constants, strained films and uncompensated vacancies weren't checked against measurements.", "Against denser k-meshes, in one or two doped cells, the semilocal permittivities, stiffnesses and e33 moved by 0.2% at most, and the shears' e by under 2%, but the one k-point splits tetragonal HfO2's two equal principal values by up to 6%.", "In 16 polar cells VASP, along our DFT code's patterns of shifts, differed on average by 2.9% in the ions' part of ε33, 3.7% in e33 and 0.6% in C33.", "In 3 doped hafnias, the standard deviation between two or three quasi-random arrangements was 0 to 2% in the monoclinic phase's mean static permittivity, 1 to 5% in the polar one's, 18 to 39% in the tetragonal one's and 7 to 43% in e33.", "In 5 doped zirconias, the standard deviation between two or three quasi-random arrangements was 0 to 1% in the monoclinic phase's mean static permittivity, 1 to 10% in the polar one's, 2 to 7% in the tetragonal one's and 3 to 32% in e33."], "doubts": ["Some of these results are doubtful; see the notes after them."], "phases": {"polar orthorhombic (Pca2₁)": {"mean_static_permittivity": {"r²SCAN+rVV10": 25.8, "r²SCAN": 27.0, "PBEsol": 27.5, "LDA": 25.1}, "static_permittivity_normal_to_the_film": {"r²SCAN+rVV10": 26.2, "r²SCAN": 27.5, "PBEsol": 28.2, "LDA": 24.9}, "static_permittivity_11_22_33": {"r²SCAN+rVV10": [20.9, 28.0, 28.4], "r²SCAN": [21.3, 29.6, 30.0], "PBEsol": [22.4, 30.4, 29.8], "LDA": [21.0, 27.7, 26.6]}, "mean_optical_permittivity": {"r²SCAN+rVV10": 4.8, "r²SCAN": 4.77, "PBEsol": 5.21, "LDA": 5.22}, "e33_C_per_m2": {"r²SCAN+rVV10": -1.09, "r²SCAN": -1.1, "PBEsol": -1.03, "LDA": -1.07}, "e31_C_per_m2": {"r²SCAN+rVV10": -1.75, "r²SCAN": -2.19, "PBEsol": -1.61, "LDA": -1.26}, "e32_C_per_m2": {"r²SCAN+rVV10": -1.56, "r²SCAN": -1.69, "PBEsol": -1.52, "LDA": -1.29}, "e15_C_per_m2": {"r²SCAN+rVV10": -0.12, "r²SCAN": -0.18, "PBEsol": -0.1, "LDA": -0.07}, "e24_C_per_m2": {"r²SCAN+rVV10": 0.88, "r²SCAN": 0.88, "PBEsol": 0.95, "LDA": 0.9}, "d33f_pm_per_V": {"r²SCAN+rVV10": 2.25, "r²SCAN": 2.63, "PBEsol": 3.16, "LDA": 1.51}, "C11_C22_C33_GPa": {"r²SCAN+rVV10": [289, 376, 370], "r²SCAN": [253, 369, 364], "PBEsol": [277, 360, 354], "LDA": [330, 384, 374]}, "C23_C13_C12_GPa": {"r²SCAN+rVV10": [115, 80, 108], "r²SCAN": [111, 66, 93], "PBEsol": [112, 80, 106], "LDA": [123, 100, 127]}, "C44_C55_C66_GPa": {"r²SCAN+rVV10": [76, 58, 95], "r²SCAN": [74, 47, 88], "PBEsol": [71, 52, 89], "LDA": [78, 66, 102]}, "gap_eV": {"r²SCAN+rVV10": 4.28, "r²SCAN": 4.32, "PBEsol": 3.85, "LDA": 3.83, "HSE06": 5.45}, "lattice_constants_A": {"r²SCAN+rVV10": [5.282, 5.087, 5.107], "r²SCAN": [5.301, 5.098, 5.121], "PBEsol": [5.273, 5.081, 5.099], "LDA": [5.222, 5.044, 5.057]}, "what_explains_them_in_r²SCAN+rVV10": {"angles_deg": [91.4, 91.6, 91.3], "volume_per_cation_site_A3": 34.27, "density_g_per_cm3": 7.805, "by_element": {"Be": {"coordination": 3.0, "bond_A": 1.562, "bader_charge_e": 1.75, "mean_born_charge_e": 1.9, "shift_against_O_pm_per_MV_per_cm": 0.46, "shift_against_O_pm_per_percent_of_strain": -3.51}, "Hf": {"coordination": 6.6, "bond_A": 2.134, "bader_charge_e": 2.73, "mean_born_charge_e": 5.21, "shift_against_O_pm_per_MV_per_cm": 0.95, "shift_against_O_pm_per_percent_of_strain": -0.85}, "Zr": {"coordination": 6.5, "bond_A": 2.15, "bader_charge_e": 2.69, "mean_born_charge_e": 5.3, "shift_against_O_pm_per_MV_per_cm": 1.07, "shift_against_O_pm_per_percent_of_strain": -0.83}, "O": {"coordination": 3.2, "bond_A": 2.114, "bader_charge_e": -1.36, "mean_born_charge_e": -2.62}}, "mean_stress_in_the_plane_GPa": 5.9, "anions'_mean_polar_shift_A": 0.204, "vacancies'_and_guest_anions'_sites": [{"what": "anion vacancy", "bonded_sites": ["Be", "Hf", "Zr"], "nearest_dopant_A": 2.0}], "effective_polar_frequency_per_cm": 281, "ions'_part_of_the_permittivity_33": {"linear": 23.6, "between fields of ±1 MV/cm": 23.7}, "with_the_ions_clamped": {"e33_C_per_m2": 0.56, "C33_GPa": 419}, "ions'_part_of_e33_C_per_m2": {"linear": -1.65, "between strains of ±0.5%": -1.65}}}, "tetragonal (P4₂/nmc)": {"orientation": "It has its fourfold axis at about 55° to the film's normal.", "mean_static_permittivity": {"r²SCAN+rVV10": 28.0, "r²SCAN": 29.1, "PBEsol": 29.8, "LDA": 27.5}, "static_permittivity_normal_to_the_film": {"r²SCAN+rVV10": 24.9, "r²SCAN": 25.4, "PBEsol": 26.2, "LDA": 24.6}, "static_permittivity's_principal_values": {"r²SCAN+rVV10": [21.2, 28.3, 34.6], "r²SCAN": [21.6, 28.4, 37.4], "PBEsol": [22.7, 29.7, 36.9], "LDA": [21.7, 28.3, 32.5]}, "mean_optical_permittivity": {"r²SCAN+rVV10": 4.81, "r²SCAN": 4.78, "PBEsol": 5.22, "LDA": 5.23}, "gap_eV": {"r²SCAN+rVV10": 4.49, "r²SCAN": 4.5, "PBEsol": 3.98, "LDA": 3.99, "HSE06": 5.64}, "lattice_constants_A": {"r²SCAN+rVV10": [5.196, 5.076, 5.128], "r²SCAN": [5.213, 5.088, 5.141], "PBEsol": [5.182, 5.07, 5.123], "LDA": [5.133, 5.032, 5.082]}, "share_of_Hf_and_Zr_with_eight_bonds_of_those_that_vacancies_allow": {"r²SCAN+rVV10": 0.41, "r²SCAN": 0.37, "PBEsol": 0.37, "LDA": 0.41}, "what_explains_them_in_r²SCAN+rVV10": {"angles_deg": [91.3, 92.3, 92.5], "volume_per_cation_site_A3": 33.74, "density_g_per_cm3": 7.926, "by_element": {"Be": {"coordination": 3.9, "bond_A": 1.656, "bader_charge_e": 1.76, "mean_born_charge_e": 2.01, "shift_against_O_pm_per_MV_per_cm": 0.53}, "Hf": {"coordination": 6.5, "bond_A": 2.128, "bader_charge_e": 2.73, "mean_born_charge_e": 5.19, "shift_against_O_pm_per_MV_per_cm": 1.04}, "Zr": {"coordination": 6.6, "bond_A": 2.152, "bader_charge_e": 2.69, "mean_born_charge_e": 5.29, "shift_against_O_pm_per_MV_per_cm": 1.15}, "O": {"coordination": 3.2, "bond_A": 2.118, "bader_charge_e": -1.36, "mean_born_charge_e": -2.61}}, "mean_stress_in_the_plane_GPa": 3.1, "anions'_mean_tetragonal_shift_along_a_b_c_A": [0.28, 0.04, 0.04], "vacancies'_and_guest_anions'_sites": [{"what": "anion vacancy", "bonded_sites": ["Be", "Hf", "Hf", "Zr"], "nearest_dopant_A": 2.0}], "effective_polar_frequency_per_cm": 267, "ions'_part_of_the_permittivity_33": {"linear": 26.9, "between fields of ±1 MV/cm": 26.9}}}, "monoclinic (P2₁/c)": {"orientation": "It has its long axis (when stress-free) at about 55° to the film's normal, its twofold axis at about 55° to the film's normal and the normal within its obtuse angle.", "mean_static_permittivity": {"r²SCAN+rVV10": 19.6, "r²SCAN": 20.0, "PBEsol": 20.5, "LDA": 19.4}, "static_permittivity_normal_to_the_film": {"r²SCAN+rVV10": 19.8, "r²SCAN": 20.2, "PBEsol": 20.7, "LDA": 19.5}, "static_permittivity's_principal_values": {"r²SCAN+rVV10": [17.2, 20.2, 21.3], "r²SCAN": [17.4, 20.7, 22.0], "PBEsol": [17.7, 21.4, 22.5], "LDA": [16.9, 20.3, 21.1]}, "mean_optical_permittivity": {"r²SCAN+rVV10": 4.8, "r²SCAN": 4.77, "PBEsol": 5.21, "LDA": 5.22}, "gap_eV": {"r²SCAN+rVV10": 4.04, "r²SCAN": 4.12, "PBEsol": 3.66, "LDA": 3.61, "HSE06": 5.22}, "lattice_constants_A": {"r²SCAN+rVV10": [5.119, 5.316, 4.954], "r²SCAN": [5.139, 5.326, 4.968], "PBEsol": [5.112, 5.313, 4.945], "LDA": [5.063, 5.275, 4.905]}, "what_explains_them_in_r²SCAN+rVV10": {"angles_deg": [90.5, 95.3, 90.6], "volume_per_cation_site_A3": 33.56, "density_g_per_cm3": 7.97, "by_element": {"Be": {"coordination": 3.0, "bond_A": 1.561, "bader_charge_e": 1.76, "mean_born_charge_e": 2.01, "shift_against_O_pm_per_MV_per_cm": 0.32}, "Hf": {"coordination": 6.7, "bond_A": 2.124, "bader_charge_e": 2.72, "mean_born_charge_e": 5.17, "shift_against_O_pm_per_MV_per_cm": 0.55}, "Zr": {"coordination": 6.6, "bond_A": 2.139, "bader_charge_e": 2.68, "mean_born_charge_e": 5.23, "shift_against_O_pm_per_MV_per_cm": 0.59}, "O": {"coordination": 3.2, "bond_A": 2.1, "bader_charge_e": -1.35, "mean_born_charge_e": -2.59}}, "mean_stress_in_the_plane_GPa": -1.2, "vacancies'_and_guest_anions'_sites": [{"what": "anion vacancy", "bonded_sites": ["Be", "Hf", "Zr"], "nearest_dopant_A": 2.0}], "effective_polar_frequency_per_cm": 338, "ions'_part_of_the_permittivity_33": {"linear": 15.6, "between fields of ±1 MV/cm": 15.6}}}}, "changes": {"from": "Hf0.5Zr0.5O2 with Be on 3.12% of the cation sites and compensating vacancies on 1.56% of the O sites, as a (111) film at 0% biaxial strain", "the polar phase's static permittivity normal to the film": {"r²SCAN+rVV10": 3.1, "r²SCAN": 3.6, "PBEsol": 3.8, "LDA": 1.8, "methods_agree_on_the_sign": "yes"}, "the polar phase's e33, in C/m²": {"r²SCAN+rVV10": 0.31, "r²SCAN": 0.13, "PBEsol": 0.3, "LDA": 0.48, "methods_agree_on_the_sign": "yes"}, "the polar phase's d33 with its plane clamped, in pm/V": {"r²SCAN+rVV10": 3.92, "r²SCAN": 4.53, "PBEsol": 4.8, "LDA": 2.79, "methods_agree_on_the_sign": "yes"}, "the tetragonal phase's static permittivity normal to the film, with its fourfold axis at about 55° to the film's normal": {"r²SCAN+rVV10": -16.0, "r²SCAN": -17.8, "PBEsol": -16.4, "LDA": -11.6, "methods_agree_on_the_sign": "yes", "note": "In at least one method the other case's tetragonal cell is far from its pure phase."}}, "r²SCAN+rVV10_structure_of_the_polar_phase": {"cell_A": [[10.562, -0.106, -0.152], [-0.136, 10.171, -0.152], [-0.136, -0.106, 10.212]], "fractional_positions": {"Be": "0.9813 0.9692 0.9007", "Hf": "0.9836 0.9866 0.5116; 0.0146 0.7623 0.2491; 0.9825 0.4918 0.5013; 0.0160 0.2598 0.7498; 0.7345 0.7584 0.5055; 0.7333 0.2556 0.5053; 0.5170 0.7571 0.7501; 0.5137 0.7588 0.2533; 0.4893 0.4952 0.0037; 0.4817 0.4908 0.5003; 0.5176 0.2617 0.7526; 0.2620 0.9915 0.2554; 0.2344 0.7600 0.0065; 0.2350 0.7583 0.5027; 0.2528 0.2619 0.9925", "Zr": "0.0158 0.7512 0.7495; 0.9865 0.4885 0.0010; 0.9956 0.2553 0.2593; 0.7626 0.9967 0.7555; 0.7726 0.9930 0.2549; 0.7393 0.7646 0.0080; 0.7650 0.4948 0.7549; 0.7655 0.5014 0.2515; 0.7401 0.2583 0.0106; 0.4845 0.9901 0.0048; 0.4843 0.9904 0.5038; 0.5146 0.2568 0.2534; 0.2646 0.9945 0.7554; 0.2671 0.4979 0.7500; 0.2605 0.4929 0.2480; 0.2322 0.2544 0.4991", "O": "0.8668 0.8670 0.8813; 0.8850 0.8575 0.6330; 0.8625 0.8602 0.3868; 0.8741 0.8471 0.1412; 0.9345 0.5913 0.8289; 0.8204 0.5944 0.5768; 0.9320 0.5969 0.3300; 0.8168 0.5919 0.0699; 0.8658 0.3534 0.8765; 0.8875 0.3596 0.6264; 0.8573 0.3581 0.3766; 0.8897 0.3715 0.1309; 0.9384 0.0933 0.8292; 0.8188 0.0955 0.5854; 0.9290 0.0962 0.3501; 0.8390 0.1247 0.1131; 0.6109 0.8939 0.8789; 0.6361 0.8914 0.6288; 0.6111 0.8906 0.3808; 0.6338 0.9003 0.1282; 0.6855 0.6632 0.8219; 0.5694 0.6562 0.5762; 0.6799 0.6608 0.3274; 0.5712 0.6608 0.0803; 0.6157 0.3983 0.8784; 0.6363 0.3914 0.6279; 0.6100 0.3930 0.3805; 0.6372 0.3938 0.1282; 0.6815 0.1586 0.8338; 0.5706 0.1560 0.5839; 0.6760 0.1549 0.3343; 0.5706 0.1580 0.0790; 0.3590 0.8607 0.8789; 0.3868 0.8589 0.6292; 0.3608 0.8564 0.3772; 0.3878 0.8592 0.1283; 0.4354 0.5972 0.8298; 0.3207 0.5951 0.5770; 0.4303 0.5926 0.3253; 0.3178 0.5910 0.0736; 0.3694 0.3625 0.8727; 0.3879 0.3581 0.6251; 0.3560 0.3602 0.3733; 0.3912 0.3615 0.1232; 0.4296 0.1015 0.8329; 0.3167 0.0925 0.5762; 0.4274 0.0956 0.3308; 0.3068 0.0947 0.0791; 0.1076 0.8959 0.8794; 0.1361 0.8903 0.6293; 0.1116 0.8925 0.3835; 0.1444 0.8769 0.1387; 0.1827 0.6600 0.8273; 0.0727 0.6549 0.5775; 0.1822 0.6534 0.3307; 0.0755 0.6453 0.0855; 0.1195 0.3952 0.8754; 0.1362 0.3922 0.6240; 0.1046 0.3918 0.3741; 0.1332 0.3511 0.1214; 0.1798 0.1592 0.8301; 0.0709 0.1558 0.5816; 0.1699 0.1538 0.3189"}}, "notes_on_the_results": {"doubts": ["In every method the tetragonal cell has distorted with the cell's own period, and only 37 to 41% of the Hf and Zr that could have eight bonds keep them. That can halve its permittivity."]}, "run_times": ["one phase's search with PET-MAD, and its r²SCAN+rVV10 relaxations in our DFT code, 6 runs (95 atoms): 716 to 2,629 s each on 8 vCPUs (AMD EPYC).", "one phase's r²SCAN+rVV10 relaxations in our DFT code as a clamped film, with starts and steps from PET-MAD, 3 runs (95 atoms): 166 to 454 s each on 8 vCPUs (AMD EPYC).", "r²SCAN+rVV10 relaxations and responses to fields and strains, for 3 phases, in our DFT code (95 atoms): 3,725 s on 16 vCPUs (AMD EPYC).", "the phases relaxed again in r²SCAN, in our DFT code, with steps from PET-MAD (95 atoms): 328 s on 8 vCPUs (Intel Xeon).", "r²SCAN relaxations and responses to fields and strains, for 3 phases, in our DFT code (95 atoms): 1,833 s on 16 vCPUs (Intel Xeon).", "the phases relaxed again in PBEsol, in our DFT code, with steps from PET-MAD (95 atoms): 185 s on 8 vCPUs (AMD EPYC).", "PBEsol relaxations and responses to fields and strains, for 3 phases, in our DFT code (95 atoms): 1,479 s on 16 vCPUs (Intel Xeon).", "the phases relaxed again in LDA, in our DFT code, with steps from PET-MAD (95 atoms): 346 s on 8 vCPUs (Intel Xeon).", "LDA relaxations and responses to fields and strains, for 3 phases, in our DFT code (95 atoms): 1,320 s on 16 vCPUs (AMD EPYC).", "HSE06 single points in our DFT code, with a search for lower electronic states (95 atoms): 29 s on one H100."]}